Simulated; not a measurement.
{"formula": "Sr2Cu4SnSb3", "space_group": "P-4m2", "property": "orbital make-up of the electronic states", "method": {"name": "r²SCAN, with Löwdin's projections of the states", "program": "our DFT code", "known_error": "In our tests on 61 crystals, our DFT code and VASP agreed within 0.05 eV on a centre and 1 point on a share nine times in ten, but another choice of orbitals often changes a share by 10 to 60% of itself, and typically moves a centre by 0.1 eV, or by 0.3 for an early metal's d and 0.7 for a metal's p."}, "notes": ["Our DFT code projects the states on free atoms' orbitals, made orthogonal by Löwdin's method, and our own script averages over energy, so counts and shares are approximate.", "A shell's centre is the mean energy of the middle 80% of its filled states, over all its element's atoms, and its marks are the means around their 10% and 90% points. Its count includes its share of the bonds, so a formally empty shell has one too.", "Energies are from the Fermi level, and states are counted down to −12 eV, or −17 for Sn 5s, Sn 5p, Sb 5s and Sb 5p. A shell may have gaps between its marks, so its centre is a mean and needn't be a level. Weight in a distant band can pull a mark far out, and the centre too.", "Densities of states are of both spins, and are converged to about 5%, except beside narrow peaks and in dips. Those at the Fermi level are averaged over about 0.1 eV, so beside a steep edge they take in its tail.", "The rest of the states lies in shells that aren't named, such as most elements' outer s, or in no orbital, as between the atoms. Most metals' empty p shells aren't projected on, so their neighbours' counts and shares take in part of that weight.", "The empty d shell of Sr is projected on for the shares, and not for the counts.", "The d shell of Sr is wide enough to take in part of the neighbours' states, so its weight at the Fermi level can be too high.", "These states are calculated without spin–orbit coupling, which would split Sb 5p and Sn 5p."], "values": {"filled_shells": {"Cu 3d": {"electrons_per_atom": 9.8, "centre_eV": -3.11, "lower_mark_eV": -4.0, "upper_mark_eV": -2.1}, "Sn 5s": {"electrons_per_atom": 1.7, "centre_eV": -7.06, "lower_mark_eV": -10.1, "upper_mark_eV": -1.6}, "Sn 5p": {"electrons_per_atom": 3.1, "centre_eV": -3.07, "lower_mark_eV": null, "upper_mark_eV": -0.6}, "Sb 5s": {"electrons_per_atom": 1.7, "centre_eV": -9.69, "lower_mark_eV": -10.9, "upper_mark_eV": -4.4}, "Sb 5p": {"electrons_per_atom": 4.2, "centre_eV": -3.09, "lower_mark_eV": -5.4, "upper_mark_eV": -0.7}}, "states_at_the_fermi_level_per_eV_per_atom": 0.33, "mean_states_per_eV_per_atom_in_ranges_from_the_fermi_level": {"−1.5 to 0 eV": 0.46, "−0.3 to 0 eV": 0.35, "0 to 0.3 eV": 0.2, "0 to 1.5 eV": 0.17}, "shares_at_the_fermi_level_percent": {"Sb 5p": 43, "Cu 3d": 18, "Sn 5p": 14, "Sr 4d": 13, "Sb 5s": 3, "Sn 5s": 2, "the rest": 7}, "states_at_the_fermi_level_per_eV_per_atom_of_its_element": {"Sr 4d": 0.21, "Cu 3d": 0.15, "Sn 5s": 0.07, "Sn 5p": 0.48, "Sb 5s": 0.03, "Sb 5p": 0.47}}, "structure": {"cell": {"a": 4.516, "c": 10.917}, "sites": [["Sr", "2g", 0, 0.5, 0.2373], ["Cu", "1a", 0, 0, 0], ["Cu", "1b", 0.5, 0.5, 0], ["Cu", "2g", 0, 0.5, 0.6355], ["Sn", "1c", 0.5, 0.5, 0.5], ["Sb", "1d", 0, 0, 0.5], ["Sb", "2g", 0, 0.5, 0.8711]], "relaxed_in": "r²SCAN", "starting_structure": "a calculated one from the Alexandria database"}, "ground_state": {"method": "r²SCAN", "program": "our DFT code", "energy_above_hull_meV_per_atom": 14, "magnetic_order": "none"}, "notes_on_the_results": {"notes": ["Part of Sn 5p lies far down, among the s bands, which pull its lower mark down to −7.5 eV, so that isn't given as a value.", "Within 1.5 eV of the Fermi level the density of states, per eV and atom and averaged over about 0.1 eV, is highest (0.61) at the lower end of that range. Within 1.5 eV of the Fermi level it is lowest (0.11) at +0.90 eV."]}, "run_times": {"this_property": ["Our DFT code, r²SCAN single point with density of states, 2 runs (10 atoms, 256 k-points, 1,350-point k-mesh for the density of states): 37 to 40 s each on 16 vCPUs (AMD EPYC).", "Of these, the runs added for the analysis of the shells (methods run: r²SCAN) used 11 vCPU-minutes.", "Of these, the runs added for the analysis of the Fermi level (methods run: r²SCAN) used 9.9 vCPU-minutes.", "A calculation may also rest on runs that weren't added for it."]}}